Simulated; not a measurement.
{"formula": "Cu2ZrTe2S", "space_group": "C2/m", "property": "effective masses", "method": {"name": "r²SCAN without spin–orbit coupling or phonons, as the bare bands' conductivity masses, averaged over each edge's carriers at 300 K", "program": "The DFT code and BoltzTraP2 26.3.1"}, "notes": ["A carrier's mass is the harmonic mean over directions.", "The distance to the next band is the least at one k-point, among the states within 0.1 eV of the edge.", "Spin–orbit coupling on its heavy atoms can change the masses markedly.", "Coordinates of k are in the reciprocal axes of the conventional cell.", "The remaining notes are on the crystal's structure and ground state.", "r²SCAN puts Cu's and Ag's filled d levels too high, so such a compound's gap is typically 0.6 to 1.1 eV too narrow, and can close."], "caution": "Some of these results are doubtful; see the notes after them.", "values": {"electron_mass_mₑ": 0.89, "electron_masses_by_direction_mₑ": {"along b": 0.46, "at 4° from a": 1.1, "at 4° from the normal to the ab plane": 3.5}, "electron_density_of_states_mass_mₑ": 1.3, "effective_density_of_conduction_states_at_300_K_per_cm3": 3.7e+19, "conduction_bottom_at": "zone-boundary point k = (0, 0, 0.5)", "distance_to_the_next_conduction_band_eV": 0.45, "hole_mass_mₑ": 0.35, "hole_masses_by_direction_mₑ": {"along b": 0.14, "at 7° from c": 0.92, "at 7° from the normal to the bc plane": 1.9}, "hole_density_of_states_mass_mₑ": 0.6, "effective_density_of_valence_states_at_300_K_per_cm3": 1.2e+19, "valence_top_at": "Γ", "distance_to_the_next_valence_band_eV": 0.29}, "structure": {"cell": {"a": 19.664, "b": 4.011, "c": 7.251, "beta": 98.59}, "sites": [["Cu", "4i", 0.0419, 0, 0.1623], ["Cu", "4i", 0.2868, 0, 0.5774], ["Zr", "4i", 0.3614, 0, 0.9519], ["Te", "4i", 0.25, 0, 0.2182], ["Te", "4i", 0.4204, 0, 0.625], ["S", "4i", 0.0811, 0, 0.8781]], "relaxed_in": "r²SCAN", "starting_structure": "a calculated one from the Open Quantum Materials Database"}, "ground_state": {"method": "r²SCAN", "program": "dft", "energy_above_hull_meV_per_atom": 9, "magnetic_order": "none"}, "notes_on_the_results": {"notes": ["The gap of these bands, 0.38 eV, is well under HSE06's with spin–orbit coupling, 0.70, so a light band's mass is probably too light."], "on_the_method": {"known_error": "These bands' gap is far from HSE06's, which our tests don't cover, and a light band's mass can then be off by a factor of two or more."}}, "run_times": {"this_property": ["r²SCAN single point with band energies, 6 runs (12 atoms, 96 k-points): from 12 s (bands at 58 k-points) to 35 s (bands at 320 k-points) on 16 vCPUs (AMD EPYC), summing to 2.6 min.", "BoltzTraP2, band interpolation and Boltzmann transport (12 atoms, 4 bands, 557 irreducible k-points): 40 s on 4 vCPUs (AMD EPYC).", "Together these used 44 vCPU-minutes."]}}